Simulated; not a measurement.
{"formula": "Gd2O3", "space_group": "C2/m", "property": "lattice thermal conductivity", "of": {"temperature_K": 600}, "method": {"name": "the phonons' Boltzmann equation with three-phonon, four-phonon and isotope scattering but none by spins, and wave-like tunnelling between branches, on forces from r²SCAN", "program": "The DFT code, phono3py 4.13 and FourPhonon 1.3, with our own scripts for the force constants", "known_error": "In our tests near 300 K, some in PBEsol, crystals that were too anharmonic for this method or had imaginary modes came out at 0.3 to 4 times the measured value."}, "notes": ["The forces are those of the antiferromagnetic state that was calculated, at 0 K. Heat that the spins carry is left out, and so is their scattering of phonons. That scattering would lower the lattice's part, above all where the spins are disordered. In our test at 300 K, MnF₂, MnO and MnTe, and NiO and Fe₂O₃ with a U, came out at 0.7 to 1.4 times their measured conductivities, but Cr₂O₃ at 3.4 times.", "Wavevectors q are in the reciprocal axes of the conventional cell.", "The remaining notes are on the crystal's structure and ground state.", "A real form can lie above another if it is made at high pressure or temperature. DFT can also misrank two forms, as r²SCAN puts rutile above anatase, and hcp Co above bcc.", "The gap in r²SCAN is typically 20 to 30% too narrow, by our tests.", "r²SCAN can choose the wrong magnetic order, or give one to a crystal that really has none."], "caution": "Some of these results are doubtful; see the notes after them.", "values": {"conductivity_W_per_m_K": null}, "structure": {"cell": {"a": 14.123, "b": 3.563, "c": 8.756, "beta": 100.09}, "sites": [["Gd", "4i", 0.1349, 0, 0.4883], ["Gd", "4i", 0.1905, 0, 0.1377], ["Gd", "4i", 0.4669, 0, 0.1871], ["O", "2a", 0, 0, 0], ["O", "4i", 0.0281, 0, 0.6565], ["O", "4i", 0.2954, 0, 0.3754], ["O", "4i", 0.3249, 0, 0.0288], ["O", "4i", 0.3719, 0, 0.7165]], "relaxed_in": "r²SCAN", "starting_structure": "a calculated one from the Materials Project"}, "ground_state": {"method": "r²SCAN", "program": "dft", "energy_above_hull_meV_per_atom": 21, "magnetic_order": "antiferromagnetic"}, "notes_on_the_results": {"notes": ["The conductivity isn't settled, since at 600 K the calculated widths of its phonons are on average 10.9% of their frequencies, and we trust this perturbation theory only up to 8%. The fitted force constants give no imaginary phonon.", "The solution itself came to 1.69 W/(m K), as a mean over directions. That and the figures below may be far off, and count as no values. In our tests, crystals that were too anharmonic mostly came out at 0.4 to 0.9 times their measured conductivities, but CuI at 4 times. The force constants were fitted to the forces in 48 randomly displaced supercells, with Born charges found by perturbation theory with PBEsol, on the crystal as relaxed in that.", "By direction, the solution came to 1.78 W/(m K) along a, 1.77 along b and 1.52 along c.", "The heat capacity is 2.73 MJ/(m³ K). In displacements as large as classical thermal motion's, the cubic forces are 20% of the harmonic ones. The strongest bonds set that figure, which says little of a loosely held atom. Over all the modes, most of which carry little heat, the phonons' widths are on average 10.9% of their frequencies. Four-phonon collisions make 24% of the scattering of those that carry the heat.", "Half of the heat is carried by phonons below 52 cm⁻¹, and nine tenths below 255, in a spectrum that reaches 598. Half is carried by free paths of over 6.4 nm, in modes that hold 0.70% of the heat capacity. Half is carried by phonons that are faster than 2.6 km/s, and half by those that live longer than 2.1 ps. These medians follow whichever modes still carry the heat, so more scattering can raise them.", "By frequency, in steps of 50 cm⁻¹ from zero, the shares of the heat are 49, 19, 14, 7, 1, 1, 2, 2 and 2%, with 3% above 450. By branch, counted from the lowest at each wavevector, the first 6 carry 16, 26, 16, 3, 3 and 2%, and the other 39 together 34%.", "These are the 8 modes with the largest shares of the heat on this mesh of 450 wavevectors, each with its number of equivalent wavevectors, its frequency, speed and lifetime, and their joint share: branch 2 at q = (1/3, 0, 0), ×2, 26 cm⁻¹, 3.1 km/s, 42 ps, 6.6%; branch 3 at q = (0, 0, 1/5), ×2, 44 cm⁻¹, 5.5 km/s, 8.3 ps, 4.0%; branch 2 at q = (0, 1/15, 0), ×2, 20 cm⁻¹, 3.1 km/s, 23 ps, 2.6%; branch 1 at q = (1/3, 0, 0), ×2, 22 cm⁻¹, 2.7 km/s, 20 ps, 2.4%; branch 2 at q = (0, 1/15, 1/5), ×4, 32 cm⁻¹, 3.2 km/s, 9.4 ps, 2.3%; branch 3 at q = (0, 1/15, 1/5), ×4, 50 cm⁻¹, 4.9 km/s, 3.8 ps, 2.3%; branch 3 at q = (1/3, 0, 0), ×2, 39 cm⁻¹, 4.8 km/s, 5.8 ps, 2.1%; branch 2 at q = (1/3, 1/15, −1/5), ×4, 38 cm⁻¹, 3.1 km/s, 9.3 ps, 2.1%. The modes nearest Γ also stand for the longer waves that the mesh misses, so their shares, and those of the lowest frequencies, depend on the mesh. The four-phonon rates are sampled at random, so the lifetime and share of a mode that is scattered mostly that way can be far off.", "It would be 26% higher without four-phonon scattering, the same with one isotope of each element, and the same by relaxation times. Tunnelling between modes gives 37% of it, or 0.62 W/(m K), which is left out of the shares of the heat above. Tunnelling isn't calculated again for any figure in grains, with one isotope or without four-phonon scattering. Our own correction for the longest sound waves, which phono3py's mesh samples poorly, gives 10% of the conductivity. In grains of 100 nm, whose walls scatter every phonon, it is 1.51 W/(m K), or 89% as much.", "At 600 K its phonons are strongly damped. Heat then also shifts their frequencies, which is left out, and can change the value by a third or more.", "A separate calculation of its harmonic spectrum, by frozen waves, found no imaginary mode at its own wavevectors.", "The remaining notes are on the crystal's structure and ground state.", "The crystal lies 21 meV per atom above another structure of this formula, a measured one (COD 4004084) in space group Ia-3."]}, "run_times": {"this_property": ["Drawing of randomly displaced supercells: 2 s on 4 vCPUs (AMD EPYC).", "r²SCAN single point, 52 runs (spin-polarised): from 32 s (120 atoms, 2 k-points) to 4.5 min (150 atoms, 4 k-points) on 16 vCPUs, summing to 52 min.", "PBEsol single point (30 atoms, 24 k-points, spin-polarised): 25 s on 4 vCPUs (Intel Xeon).", "PBEsol single point (30 atoms, 108 k-points, spin-polarised): 29 s on 16 vCPUs (AMD EPYC).", "PBEsol relaxation (30 atoms, 24 k-points, spin-polarised, 6 steps): 12 s on 16 vCPUs (AMD EPYC).", "PBEsol single point with band energies, 3 runs (30 atoms, 108 k-points, spin-polarised): from 28 s (bands at 20 k-points) to 40 s (bands at 54 k-points) on 16 vCPUs (AMD EPYC), summing to 1.8 min.", "PBEsol DFPT permittivity and Born charges with their ground state (30 atoms, 24 k-points, 64-point k-mesh for the field's response in a reduced basis, spin-polarised): 6.4 min on 16 vCPUs (AMD EPYC).", "phono3py and FourPhonon, phonon Boltzmann transport with three-phonon scattering and randomly sampled four-phonon processes, after a fit of force constants to given forces (15 atoms, 450 three-phonon q-points): 3.1 min on 16 vCPUs (Intel Xeon).", "Together these used 17 vCPU-hours."]}}